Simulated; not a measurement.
{"formula": "V3GaN", "space_group": "Cmcm", "property": "surface energy and work function", "of": {"face": "(0 0 1)", "terminations": ["V, with N at 0.36 Å beneath it as cut", "VGa, with V at 1.60 Å beneath it as cut"]}, "method": {"name": "r²SCAN on a slab", "program": "dft"}, "notes": ["The cut breaks 33.1 V–V (2.71 to 3.19 Å), 19.9 V–Ga (2.56 to 2.60 Å) and 6.6 V–N (1.99 Å) bonds per nm², for the two new faces together.", "The slab's two sides differ, so its energy and stress are their means, and any pair of numbers is in the order of the terminations.", "The slab is bare and stoichiometric. A learned potential (PET-OMat) chose its cut and starting positions, from which r²SCAN relaxed it, with its middle held."], "caution": "Some of these results are doubtful; see the notes after them.", "values": {"mean_surface_energy_J_per_m2": null, "work_function_eV": null}, "structure": {"cell": {"a": 2.972, "b": 10.167, "c": 7.836}, "sites": [["V", "4c", 0, 0.0326, 0.25], ["V", "8f", 0, 0.3737, 0.0464], ["Ga", "4c", 0, 0.741, 0.25], ["N", "4a", 0, 0, 0]], "relaxed_in": "r²SCAN", "starting_structure": "a calculated one from the Materials Project", "slab": {"atoms": 20, "thickness_A": 15.7, "surface_cell": {"a": 2.97, "b": 5.3, "gamma": 73.7}}}, "ground_state": {"method": "r²SCAN", "program": "dft", "energy_above_hull_meV_per_atom": 4, "magnetic_order": "antiferromagnetic", "kind_of_order_is_decided_in_this_method": false}, "notes_on_the_results": {"notes": ["Those differ slightly, which adds to the error of any difference between the runs, and can by itself fail a check.", "The slab, or the cell that it's set against, may not have kept the crystal's state of spins and orbitals. So its figures are unreliable, and none is given as a value.", "The remaining notes are on the crystal's structure and ground state.", "The magnetic order is undecided, since the lowest states are too close to rank with confidence. DFT often gives a metal weak moments that the real one lacks, so this one's may not be real."], "on_the_method": {"known_error": "None applies, since it gives no value."}}, "run_times": {"this_property": ["The learned potential PET-OMat, first guess at the structure, which DFT may not use (10 atoms): 13 s on 4 vCPUs (Intel Xeon).", "The learned potential PET-OMat, screening and relaxations of candidate slabs, 3 runs (at most 96 atoms): from 47 s (1 face) to 3.7 min (14 faces) on 16 vCPUs (AMD EPYC), summing to 5.8 min.", "r²SCAN relaxation in a fixed cell, 2 runs (spin-polarised, cell with vacuum): 89 s (30 atoms, 65 k-points, 5 steps) and 3.8 min (50 atoms, 30 k-points, 6 steps) on 16 vCPUs (AMD EPYC).", "r²SCAN single point, 6 runs (spin-polarised): from 99 s (10 atoms, 1,881 k-points) to 2.9 min (20 atoms, 209 k-points, cell with vacuum) on 16 vCPUs, summing to 13 min.", "r²SCAN relaxation in a fixed cell, with its SCF unconverged (20 atoms, 91 k-points, spin-polarised, cell with vacuum): 14 min on 16 vCPUs (Intel Xeon).", "r²SCAN relaxation in a fixed cell (20 atoms, 91 k-points, spin-polarised, cell with vacuum, 4 steps): 14 min on 32 vCPUs (AMD EPYC).", "Together these used 18 vCPU-hours.", "These runs were for 3 cuts of its faces together."]}}